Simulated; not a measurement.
{"formula": "La4Rh4O11", "space_group": "Pm", "property": "effective masses", "method": {"name": "r²SCAN without spin–orbit coupling or phonons, as the bare bands' conductivity masses, averaged over each edge's carriers at 300 K", "program": "The DFT code and BoltzTraP2 26.3.1", "known_error": "We have no test on the edges of a gap that may lie between d levels, whose masses depend strongly on the functional."}, "notes": ["A carrier's mass is the harmonic mean over directions.", "The distance to the next band is the least at one k-point, among the states within 0.1 eV of the edge.", "Coordinates of k are in the reciprocal axes of the conventional cell."], "caution": "Some of these results are doubtful; see the notes after them.", "structure": {"cell": {"a": 5.487, "b": 7.77, "c": 5.782, "beta": 90.21}, "sites": [["La", "1a", 0, 0, 0], ["La", "1a", 0.4714, 0, 0.5058], ["La", "1b", 0.4886, 0.5, 0.6335], ["La", "1b", 0.9536, 0.5, 0.1336], ["Rh", "2c", 0.4788, 0.2528, 0.0682], ["Rh", "2c", 0.9835, 0.27, 0.5689], ["O", "1a", 0.5805, 0, 0.0922], ["O", "1a", 0.9009, 0, 0.5873], ["O", "1b", 0.3724, 0.5, 0.045], ["O", "2c", 0.1744, 0.2097, 0.2678], ["O", "2c", 0.2871, 0.2079, 0.7674], ["O", "2c", 0.6696, 0.3021, 0.3718], ["O", "2c", 0.7833, 0.3051, 0.8653]], "relaxed_in": "r²SCAN", "starting_structure": "a calculated one from the Open Quantum Materials Database"}, "values": {"electron_mass_mₑ": 0.28, "electron_masses_by_direction_mₑ": {"along b": 0.094, "at 2° from c": 21, "at 2° from the normal to the bc plane": 27}, "electron_density_of_states_mass_mₑ": 3.6, "effective_density_of_conduction_states_at_300_K_per_cm3": 1.7e+20, "conduction_bottom_at": "near k = (0.31, 0.5, −0.41)", "distance_to_the_next_conduction_band_eV": 0.51, "hole_mass_mₑ": 0.28, "hole_masses_by_direction_mₑ": {"along b": 0.098, "at 8° from a": 3.6, "at 8° from the normal to the ab plane": 8.7}, "hole_density_of_states_mass_mₑ": 1.4, "effective_density_of_valence_states_at_300_K_per_cm3": 4.3e+19, "valence_top_at": "zone-boundary point k = (0.5, 0.5, 0)", "distance_to_the_next_valence_band_eV": 0.25}, "ground_state": {"method": "r²SCAN", "program": "dft", "energy_above_hull_meV_per_atom": 94, "magnetic_order": "none"}, "notes_on_the_results": {"notes": ["HSE06 puts the conduction bottom at zone-boundary point k = (0.5, 0.5, −0.5), so the electrons' masses may differ from these.", "The gap of these bands, 0.24 eV, is well under HSE06's with spin–orbit coupling, 0.48, but HSE06 can overstate the gaps of such compounds, so either may be the nearer.", "A check of the slopes at some points suggests that the interpolation makes the holes about 10% too heavy.", "The remaining notes are on the crystal's structure and ground state.", "In r²SCAN, a gap as narrow as this crystal's is often half the real one, or less."]}, "run_times": {"this_property": ["r²SCAN single point with band energies, 6 runs (19 atoms, 96 k-points): from 16 s (bands at 50 k-points) to 52 s (bands at 284 k-points) on 16 vCPUs (AMD EPYC), summing to 3.8 min.", "r²SCAN single point with band energies (19 atoms, 96 k-points, bands at 1 k-point): 32 s on 4 vCPUs (AMD EPYC).", "BoltzTraP2, band interpolation and Boltzmann transport (19 atoms, 5 bands, 622 irreducible k-points): 52 s on 4 vCPUs (AMD EPYC).", "Together these used 66 vCPU-minutes."]}}